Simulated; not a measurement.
{"material": "ErAu on 4H-SiC(000-1)", "family": "contacts to silicon carbide", "design": {"semiconductor": "4H-SiC", "face": "(000-1)", "contact": "ErAu"}, "name": "ErAu on 4H-SiC(000-1)", "semiconductor": "4H-SiC", "semiconductor_face": "(000-1)", "contact": "ErAu", "contact_structure": "relaxed from COD 1510124", "contact_space_group": "Pm-3m", "spin": "none, so any magnetic order is left out", "terminating_element": null, "segregated_element": null, "method": "Periodic cells of alternating semiconductor and contact, each with two interfaces and its own orientation of the contact, which takes the strain. The learned potential PET-MAD chose each cell's endings and arrangement. Our DFT code then relaxed all but the semiconductor's middle in r²SCAN (PAW, 480 eV). A barrier joins r²SCAN's Fermi level to the bulk's HSE06 band edges through the electrostatic potential in that middle, with spin–orbit coupling in the valence edge. It is the named face's, and the interface energy is the mean of that face's and the opposite one's. The interface energy is against the bulk semiconductor and the strained contact, whose strain energy is the learned potential's, at the chemical potentials given, which are in the middle of any range that is left free, and against the pure element for any added atoms. That with no reservoir has each cell at the potentials that favour it least, of those that the two crystals allow. A relaxation has settled once its forces are under 0.12 eV/Å and the next step promises under 0.03 eV, or once they are under 0.35 eV/Å and two steps have gained under 0.03 eV.", "check_against_measurements": {"summary": "This method failed its comparison with measurements on such contacts. Against 8 published barriers of cleanly laid or reacted contacts on bare 6H-SiC, it was 0.39 eV off (root mean square), and 0.18 eV too high on average. Seven more, on oxygen-covered 3C-SiC, were 0.71 eV too low. Over all 15, the difference between two contacts was 0.51 eV off, which is worse than the 0.41 eV of predicting none, and had the right sign in only 12 of 23 pairs that differ by 0.2 eV or more. Most compounds, and interface energies, are unchecked. The calculated gaps are 0.11 to 0.14 eV under the measured ones in Hara's thesis (Kyoto University). So these values are this method's, and aren't known to be a real contact's.", "properties": {}}, "known_limit": "Where our DFT code holds a lanthanide's 4f shell in the core, it uses pslibrary's PAW files with an added f projector. That projector was set by agreement with VASP, so a repeat in VASP isn't wholly independent.", "notes": ["with one cell, the barrier is that of the arrangement found, and another search could give a different one", "on this polar face the barrier is rough, as the potential's slope in the semiconductor's middle is followed in a straight line to the face", "the 4f electrons of Er are held in the core, as for a trivalent atom", "every interface is clean and at 0 K; the search lets the outer 3 to 4 Å of each crystal mix, which for a reactive metal can take up most or all of the contact, as that may be only 11 Å thick", "the search is short and can miss the lowest arrangement, and the barriers have no image lowering or band bending", "the k-mesh is shifted to leave out the zone's centre, so states at a band's very edge aren't sampled; a negative barrier means that the Fermi level lies in the band, and its size is rough", "VASP supplied the band edges' small steps from the k-mesh to the true extrema, and the spin–orbit shift", "the learned potential was given Y in place of Er", "the search could add or remove outer atoms, so the element that meets the contact needn't be the one that usually ends this face"], "electron_barrier_eV": 1.58, "hole_barrier_eV": 1.55, "hse06_band_gap_eV": 3.14, "interface_energy_J_per_m2": 1.34, "interface_energy_with_no_reservoir_J_per_m2": 1.91, "values_are": "means over the cells", "cells_without_a_result": 0, "barrier_standard_error_eV": 0.27, "barrier_standard_error_is": "from the 0.27 eV by which such a contact's cells usually scatter", "chemical_potentials_against_the_elements_eV": {"Si": -0.36, "C": -0.36, "Er": -0.97, "Au": -0.97}, "cells": [{"contact_face": "(100)", "contact_strains_percent": [6.6, 2.5], "area_angstrom2": 41.0, "formula": "C45Au12Er15Si45", "electron_barrier_eV": 1.58, "hole_barrier_eV": 1.55, "interface_energy_J_per_m2": 1.34, "rough_electron_barrier_at_the_opposite_face_eV": 1.45, "k_mesh": [6, 4, 1], "largest_force_eV_per_angstrom": 0.082, "relaxation_settled": true, "thickest_mixed_layer_angstrom": 0.0, "contact_atoms": 27, "contact_atoms_over_3.6_angstrom_from_the_semiconductors": 21, "structure_from_the_learned_potential": {"lattice_angstrom": [[4.614, 2.664, 0.0], [-6.152, 5.327, 0.0], [2.367, -0.547, 39.187]], "species": ["Au", "Au", "Au", "Er", "Er", "Er", "Si", "Si", "Si", "Si", "Si", "C", "C", "C", "C", "C", "Si", "Si", "Si", "Si", "Si", "C", "C", "C", "C", "C", "Si", "Si", "Si", "Si", "Si", "C", "C", "C", "C", "C", "Si", "Si", "Si", "Si", "Si", "C", "C", "C", "C", "C", "Si", "Si", "Si", "Si", "Si", "C", "C", "C", "C", "C", "Si", "Si", "Si", "Si", "Si", "C", "C", "C", "C", "C", "Si", "Si", "Si", "Si", "Si", "C", "C", "C", "C", "C", "Si", "Si", "Si", "Si", "Si", "C", "C", "C", "C", "C", "Si", "Si", "Si", "Si", "Si", "C", "C", "C", "C", "C", "Er", "Er", "Er", "Au", "Au", "Au", "Er", "Er", "Er", "Au", "Au", "Au", "Er", "Er", "Er", "Au", "Au", "Au", "Er", "Er", "Er"], "cartesian_positions_angstrom": [[0.536, 2.244, -14.665], [-3.171, 3.063, -14.608], [-2.071, 6.617, -14.612], [-0.849, 4.297, -12.88], [-4.461, 5.405, -12.839], [2.911, 3.565, -12.798], [1.495, 2.639, -10.44], [-1.567, 2.692, -10.409], [-1.551, 7.968, -10.399], [-2.986, 5.3, -10.364], [0.033, 5.412, -10.358], [3.053, 3.55, -9.83], [-4.599, 6.191, -9.814], [-0.012, 3.575, -9.8], [-1.523, 6.237, -9.701], [-3.052, 3.558, -9.688], [3.064, 3.552, -7.904], [-4.61, 6.207, -7.893], [-0.006, 3.563, -7.886], [-1.532, 6.223, -7.836], [-3.068, 3.557, -7.829], [-0.004, 1.775, -7.293], [3.066, 1.784, -7.264], [1.537, 4.433, -7.257], [-4.611, 4.45, -7.235], [-1.53, 4.445, -7.233], [-0.001, 1.776, -5.37], [-4.612, 4.447, -5.344], [-3.08, 7.108, -5.358], [1.54, 4.436, -5.354], [-1.532, 4.44, -5.342], [1.536, 0.895, -4.724], [-3.075, 3.55, -4.722], [-1.54, 6.219, -4.723], [3.08, 3.554, -4.727], [0.004, 3.547, -4.724], [1.538, 0.888, -2.832], [-3.076, 3.552, -2.832], [-1.538, 6.215, -2.832], [3.076, 3.552, -2.832], [0.0, 3.552, -2.832], [-3.076, 5.327, -2.209], [-1.538, 2.664, -2.209], [0.0, 5.327, -2.209], [0.0, 0.0, -2.209], [1.538, 2.664, -2.209], [-3.076, 5.327, -0.315], [-1.538, 2.664, -0.315], [0.0, 5.327, -0.315], [0.0, 0.0, -0.315], [1.538, 2.664, -0.315], [1.538, 0.888, 0.315], [-3.076, 3.552, 0.315], [-1.538, 6.215, 0.315], [3.076, 3.552, 0.315], [0.0, 3.552, 0.315], [1.538, 0.888, 2.203], [-3.076, 3.552, 2.203], [-1.538, 6.215, 2.203], [3.076, 3.552, 2.203], [0.0, 3.552, 2.203], [0.0, 1.776, 2.826], [-4.614, 4.44, 2.826], [-3.076, 7.103, 2.826], [1.538, 4.44, 2.826], [-1.538, 4.44, 2.826], [-0.0, 1.778, 4.724], [-4.612, 4.438, 4.724], [-3.074, 7.103, 4.721], [1.534, 4.441, 4.722], [-1.538, 4.435, 4.722], [1.54, 0.889, 5.352], [-3.076, 3.549, 5.362], [-1.537, 6.208, 5.349], [3.071, 3.554, 5.348], [-0.001, 3.553, 5.362], [-1.535, 6.199, 7.233], [3.066, 3.559, 7.233], [1.539, 0.887, 7.236], [-3.071, 3.543, 7.257], [-0.003, 3.557, 7.257], [4.601, 2.654, 7.808], [-3.074, 5.318, 7.864], [1.534, 2.667, 7.865], [0.003, 5.332, 7.887], [-1.531, 2.66, 7.888], [4.567, 2.634, 9.672], [-3.116, 5.338, 9.762], [1.53, 2.62, 9.765], [0.018, 5.372, 9.811], [-1.488, 2.654, 9.811], [1.486, 0.854, 10.344], [-1.558, 6.243, 10.423], [3.093, 3.518, 10.426], [0.014, 3.589, 10.467], [-3.034, 3.541, 10.466], [1.611, 4.066, 12.241], [-1.831, 4.693, 12.244], [0.425, 0.254, 12.387], [2.736, 1.588, 14.134], [0.306, 6.152, 14.16], [-0.685, 2.527, 14.164], [1.596, 3.875, 15.8], [0.536, 0.314, 15.888], [-2.0, 4.78, 15.804], [-0.721, 2.565, 17.554], [2.845, 1.647, 17.561], [0.322, 6.094, 17.552], [1.586, 3.875, 19.314], [0.559, 0.324, 19.359], [-2.001, 4.767, 19.323], [-0.734, 2.537, 21.097], [2.873, 1.654, 21.108], [0.298, 6.099, 21.104], [1.571, 3.87, 22.809], [0.569, 0.327, 22.853], [-1.998, 4.751, 22.833]]}, "structure_relaxed_in_r2scan": {"lattice_angstrom": [[4.614, 2.664, 0.0], [-6.152, 5.327, 0.0], [2.478, -0.671, 38.676]], "species": ["Au", "Au", "Au", "Er", "Er", "Er", "Si", "Si", "Si", "Si", "Si", "C", "C", "C", "C", "C", "Si", "Si", "Si", "Si", "Si", "C", "C", "C", "C", "C", "Si", "Si", "Si", "Si", "Si", "C", "C", "C", "C", "C", "Si", "Si", "Si", "Si", "Si", "C", "C", "C", "C", "C", "Si", "Si", "Si", "Si", "Si", "C", "C", "C", "C", "C", "Si", "Si", "Si", "Si", "Si", "C", "C", "C", "C", "C", "Si", "Si", "Si", "Si", "Si", "C", "C", "C", "C", "C", "Si", "Si", "Si", "Si", "Si", "C", "C", "C", "C", "C", "Si", "Si", "Si", "Si", "Si", "C", "C", "C", "C", "C", "Er", "Er", "Er", "Au", "Au", "Au", "Er", "Er", "Er", "Au", "Au", "Au", "Er", "Er", "Er", "Au", "Au", "Au", "Er", "Er", "Er"], "cartesian_positions_angstrom": [[0.398, 2.397, -14.556], [-3.344, 3.141, -14.509], [-2.161, 6.754, -14.522], [-1.071, 4.474, -12.808], [-4.507, 5.624, -12.728], [2.848, 3.657, -12.735], [1.511, 2.604, -10.434], [-1.535, 2.691, -10.406], [-1.559, 7.945, -10.422], [-2.975, 5.266, -10.396], [0.067, 5.367, -10.373], [3.065, 3.537, -9.821], [-4.592, 6.158, -9.818], [0.019, 3.544, -9.769], [-1.507, 6.206, -9.72], [-3.038, 3.538, -9.684], [3.075, 3.538, -7.903], [-4.6, 6.185, -7.901], [0.011, 3.543, -7.876], [-1.522, 6.203, -7.85], [-3.058, 3.538, -7.831], [0.009, 1.755, -7.282], [3.078, 1.766, -7.266], [1.55, 4.42, -7.243], [-4.601, 4.43, -7.234], [-1.519, 4.429, -7.229], [0.006, 1.766, -5.367], [-4.609, 4.437, -5.347], [-3.075, 7.099, -5.36], [1.545, 4.428, -5.351], [-1.528, 4.433, -5.344], [1.542, 0.885, -4.724], [-3.071, 3.545, -4.72], [-1.536, 6.212, -4.722], [3.083, 3.546, -4.726], [0.007, 3.541, -4.722], [1.538, 0.888, -2.832], [-3.076, 3.552, -2.832], [-1.538, 6.215, -2.832], [3.076, 3.552, -2.832], [0.0, 3.552, -2.832], [-3.076, 5.327, -2.209], [-1.538, 2.664, -2.209], [0.0, 5.327, -2.209], [0.0, 0.0, -2.209], [1.538, 2.664, -2.209], [-3.076, 5.327, -0.315], [-1.538, 2.664, -0.315], [0.0, 5.327, -0.315], [0.0, 0.0, -0.315], [1.538, 2.664, -0.315], [1.538, 0.888, 0.315], [-3.076, 3.552, 0.315], [-1.538, 6.215, 0.315], [3.076, 3.552, 0.315], [0.0, 3.552, 0.315], [1.538, 0.888, 2.203], [-3.076, 3.552, 2.203], [-1.538, 6.215, 2.203], [3.076, 3.552, 2.203], [0.0, 3.552, 2.203], [0.0, 1.776, 2.826], [-4.614, 4.44, 2.826], [-3.076, 7.103, 2.826], [1.538, 4.44, 2.826], [-1.538, 4.44, 2.826], [0.002, 1.779, 4.728], [-4.609, 4.439, 4.728], [-3.073, 7.106, 4.724], [1.536, 4.442, 4.725], [-1.536, 4.438, 4.725], [1.544, 0.891, 5.359], [-3.072, 3.552, 5.366], [-1.535, 6.212, 5.354], [3.074, 3.557, 5.354], [0.001, 3.554, 5.366], [-1.533, 6.206, 7.244], [3.069, 3.562, 7.244], [1.545, 0.892, 7.251], [-3.065, 3.552, 7.266], [0.005, 3.562, 7.266], [4.606, 2.66, 7.822], [-3.066, 5.323, 7.885], [1.539, 2.674, 7.884], [0.009, 5.339, 7.894], [-1.524, 2.666, 7.894], [4.583, 2.646, 9.682], [-3.113, 5.351, 9.795], [1.54, 2.62, 9.794], [0.02, 5.376, 9.811], [-1.485, 2.658, 9.812], [1.49, 0.862, 10.367], [-1.544, 6.254, 10.452], [3.106, 3.526, 10.452], [0.01, 3.6, 10.485], [-3.03, 3.535, 10.49], [1.609, 4.13, 12.192], [-1.777, 4.668, 12.2], [0.379, 0.224, 12.355], [2.722, 1.558, 14.122], [0.244, 6.119, 14.203], [-0.718, 2.498, 14.194], [1.562, 3.852, 15.71], [0.502, 0.297, 15.791], [-2.031, 4.756, 15.715], [-0.747, 2.56, 17.445], [2.815, 1.637, 17.449], [0.315, 6.081, 17.447], [1.565, 3.873, 19.122], [0.541, 0.324, 19.144], [-2.013, 4.77, 19.128], [-0.77, 2.544, 20.795], [2.873, 1.656, 20.816], [0.29, 6.112, 20.815], [1.536, 3.871, 22.5], [0.549, 0.346, 22.531], [-2.018, 4.763, 22.537]]}}], "notes_on_the_results": {"notes": ["the search could add or remove atoms at the chemical potentials given, as if from a reservoir, and the interface energy includes what that gained; had the two crystals been their only source, with pure elements left over, the same cells would give 1.91 J/m², or less if those elements reacted in turn"]}, "run_times": ["structure search with the learned potential PET-MAD, 3 runs (59 to 165 atoms): 398 to 681 s each on 16 vCPUs (AMD EPYC).", "r²SCAN relaxation in our DFT code (117 atoms): 316 s on 16 vCPUs (Intel Xeon).", "r²SCAN single point in our DFT code (117 atoms): 338 s on 16 vCPUs (AMD EPYC)."]}